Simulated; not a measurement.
{"formula": "CsCrV2O7", "space_group": "P2/c", "property": "magnetic ground state among collinear orders", "method": {"name": "r²SCAN+U (U = 1 eV on Cr and 1 eV on V)", "program": "dft", "known_error": "On oxides and halides with a U in our tests, it told rightly whether a magnet has a net moment or is an antiferromagnet in 158 of 184, missed measured ordered moments by 0.3 μB on average, and gave an order to 10 of 11 that really have none. Its competing phases and elements may have used one too. Put on one zero, their energies agreed within 0.13 meV per atom in nine of ten, but about one magnetic run in fifty ended in another state."}, "notes": ["The moments are spins alone, and a site's is that within a sphere whose radius is about 0.4 of its atom's shortest bond.", "A label such as O3 counts that element's sites, in the structure's order.", "In our tests on oxides, the gap in r²SCAN with a U missed measured ones by 0.5 eV on average, and was about as often too wide as too narrow."], "caution": "Some of these results are doubtful; see the notes after them.", "values": {"magnetic_order": "ferromagnetic", "kind_of_order_is_decided_in_this_method": false, "net_moment_μB_per_formula_unit": 3.0, "magnetisation_T": 0.24, "site_moments_μB": {"Cr": 2.37, "V": 0.07, "O3": -0.04}, "list_of_orders": [{"order": "parallel spins", "energy_meV_per_magnetic_atom": 0}, {"order": "spins opposed in none of the Cr–Cr pairs at 3.44 Å, none at 4.89 Å and all at 8.85 Å", "energy_meV_per_magnetic_atom": 0.0}, {"order": "spins opposed in none of the Cr–Cr pairs at 3.44 Å, half at 4.89 Å and none at 8.85 Å", "energy_meV_per_magnetic_atom": 1.9}, {"order": "spins opposed in half of the Cr–Cr pairs at 3.44 Å, none at 4.89 Å and all at 8.85 Å", "energy_meV_per_magnetic_atom": 2.6}, {"order": "spins opposed in all of the Cr–Cr pairs at 3.44 Å, all at 4.89 Å and all at 8.85 Å", "energy_meV_per_magnetic_atom": 4.4}]}, "structure": {"cell": {"a": 8.85, "b": 4.892, "c": 6.888, "beta": 100.51}, "sites": [["Cs", "2e", 0, 0.3826, 0.25], ["Cr", "2b", 0.5, 0.5, 0], ["V", "4g", 0.3402, 0.0044, 0.1257], ["O", "2f", 0.5, 0.7145, 0.25], ["O", "4g", 0.172, 0.1192, 0.6258], ["O", "4g", 0.3083, 0.3208, 0.0244], ["O", "4g", 0.3951, 0.1588, 0.3897]], "relaxed_in": "r²SCAN+U (U = 1 eV on Cr and 1 eV on V)", "starting_structure": "a calculated one from the Materials Project"}, "ground_state": {"method": "r²SCAN+U", "program": "dft", "energy_above_hull_meV_per_atom": 14}, "notes_on_the_results": {"notes": ["By their coarse meshes of k-points, the list's energies can be several meV off.", "The magnetic order is undecided, since the lowest states are too close to rank with confidence. One of them has opposed spins and no net moment, and the values are for another.", "This is the lowest state found from 14 collinear starts. The list's distances and energies, per Cr, are from rougher runs with fewer k-points, on the structure relaxed from parallel spins. With the full k-points, and relaxed only where that promised a gain, the best other state lies within 0.1 meV per Cr of it. In the rougher runs, an opposed order at +2.6 meV per Cr has a gap in r²SCAN+U that is 0.07 eV wider than parallel spins'. The list leaves out further states, from +2.6 up."]}}